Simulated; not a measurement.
{"formula": "Ca2YCu2", "space_group": "P4/mbm", "property": "Bader charges", "method": {"name": "r²SCAN, with Bader's analysis of the density", "program": "our DFT code", "known_error": "In our tests on over 100 crystals, our DFT code's and VASP's mean charges of an element differed by 0.01 e in the median, and by about 0.3 e at most, in perchlorates, where our DFT code's match a calculation with all the electrons."}, "notes": ["A Bader charge is not an oxidation state: in a salt it's usually smaller, and in an alloy it also counts how the atoms share the space.", "Our own script averages the atoms' charges, and gives any maximum of the density on a bond between two like atoms of a non-metal or metalloid to those atoms.", "Electrons between the atoms, as in an electride, count as an atom's unless the density has a maximum there."], "values": {"mean_charges_e": {"Ca": 1.27, "Y": 0.61, "Cu": -1.58}, "mean_basin_volumes_Å3": {"Ca": 15.9, "Y": 29.9, "Cu": 31.8}}, "structure": {"cell": {"a": 7.459, "c": 4.5}, "sites": [["Ca", "4g", 0.1702, 0.6702, 0], ["Y", "2b", 0, 0, 0.5], ["Cu", "4h", 0.3841, 0.8841, 0.5]], "relaxed_in": "r²SCAN", "starting_structure": "a calculated one from the Alexandria database"}, "ground_state": {"method": "r²SCAN", "program": "our DFT code", "energy_above_hull_meV_per_atom": 92, "magnetic_order": "none"}, "run_times": {"this_property": ["Our DFT code, r²SCAN single point with Bader charges (10 atoms, 350 k-points): 33 s on 4 vCPUs (Intel Xeon)."]}}